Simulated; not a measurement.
{"formula": "CsRb4CuSb2", "space_group": "R-3m", "property": "refractive index and optical absorption", "method": {"name": "r²SCAN+rVV10 by independent particles, moved to HSE06's gap, without excitons, local fields, phonons or spin–orbit coupling", "program": "dft", "known_error": "In our tests on 54 crystals with direct gaps over 1.2 eV, it missed the refractive index measured below the gap by 3% on average, while Abbe numbers were about a quarter too high, and absorption near the edge was often only half the measured."}, "notes": ["If p, d or f levels of Sb form a band edge, spin–orbit coupling mixes them, which can brighten a weak or forbidden transition, though not one that parity forbids, and can shrink the spread between polarisations.", "The onsets share the error of HSE06's gap. In our tests on 80 compounds of Cu or Ag, HSE06 missed the measured gap by 0.35 eV on average, and was usually too narrow.", "The remaining notes are on the crystal's structure and ground state.", "The gap in r²SCAN+rVV10 is typically 20 to 30% too narrow, by our tests."], "caution": "Some of these results are doubtful; see the notes after them.", "structure": {"cell": {"a": 6.162, "c": 28.793}, "sites": [["Cs", "3a", 0, 0, 0], ["Rb", "6c", 0, 0, 0.14], ["Rb", "6c", 0, 0, 0.2834], ["Cu", "3b", 0, 0, 0.5], ["Sb", "6c", 0, 0, 0.4141]], "relaxed_in": "r²SCAN+rVV10", "starting_structure": "a calculated one from the Open Quantum Materials Database"}, "values": {"refractive_index_at_long_wavelengths": 2.52, "electronic_permittivity": 6.38, "refractive_index_at_589_nm": 3.39, "refractive_index_at_589_nm_by_polarisation": {"across c": 3.07, "along c": 3.97}, "birefringence_at_long_wavelengths": 0.346, "birefringence_at_589_nm": 0.908, "abbe_number": null, "onset_of_direct_absorption_at_1_per_μm_eV": 1.96, "onset_above_band_gap_eV": 0.44, "onset_of_direct_absorption_at_10_per_μm_eV": 2.29, "direct_absorption_at_589_nm_per_μm": 2.4, "efficiency_of_an_ideal_solar_cell_0.5_μm_thick_by_direct_absorption_percent": 17.3}, "ground_state": {"method": "r²SCAN+rVV10", "program": "dft", "energy_above_hull_meV_per_atom": 5, "magnetic_order": "none"}, "notes_on_the_results": {"notes": ["Every transition is moved up by 0.21 eV, which makes the least direct gap 1.84 eV, as in HSE06. The band gap in HSE06 is 1.52 eV, and without phonons nothing is absorbed between the two.", "The transition across r²SCAN+rVV10's least direct gap, at Γ, is forbidden or nearly so: its Kane energy 2|p|²/m is under 0.01 eV. The first transition at that point whose mean Kane energy is 1 eV or more lies 0.42 eV higher.", "Some polarisation reaches 1 per μm at 1.93 eV, and at 2.12 eV all of them do, a spread of 0.19 eV. By axis, it is first reached at 1.93 eV across c and 2.12 eV along c.", "Up to 9 eV, the mean ε₂, smoothed by 0.1 eV, has a peak of 9.9 at 2.9 eV.", "Light of 589 nm lies above the direct gap, so the index there is the real part of a complex one, which we haven't tested and which can change fast with the wavelength. The mean index rises by 0.5604 from 656 to 486 nm, for an Abbe number of 4.3, which doesn't count, since the crystal absorbs at or near those wavelengths.", "Sunlight (AM1.5G) offers 28.5 mA/cm² above the band gap of 1.52 eV, of which a film 500 nm thick on a mirror, with no reflection at its front, absorbs 15.6 by direct transitions. With only the radiative loss of a perfect absorber with that gap, a film's efficiency would be 17.3%. With so indirect a gap a real film also absorbs with a phonon's help, as silicon does, and could be far more efficient.", "Spin–orbit coupling, which is left out, narrows the least direct gap by 0.14 eV, and may move the onsets by as much."]}, "run_times": {"this_property": ["HSE06 single point with band energies (8 atoms, 49 k-points, bands at 5 k-points): 15 s on 16 vCPUs (AMD EPYC).", "r²SCAN+rVV10 single point with independent-particle optics (8 atoms, 64 k-points, 101 bands, k·p interpolation between the k-points): 20 s on 4 vCPUs (AMD EPYC).", "r²SCAN+rVV10 single point with independent-particle optics (8 atoms, 64 k-points, 1 k-point for the optics, 18 empty bands): 17 s on 4 vCPUs (AMD EPYC).", "Together these used 6.5 vCPU-minutes."]}}